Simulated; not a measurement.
{"formula": "La6SnSe5", "space_group": "C2/m", "property": "optical response and colour of a metal", "method": {"name": "r²SCAN+rVV10", "program": "dft", "known_error": "In our tests on 21 metals, its reflectance near 633 nm missed the measured one by 4 percentage points in the median, but by 19 to 28 in copper, TiN and AuAl₂, and in an earlier test by 38 in VN."}, "notes": ["The spectrum is that of independent particles, without local fields or spin–orbit coupling. The free electrons' damping isn't calculated, but taken as 0.1 eV. The transitions between bands are smeared by 0.1 eV, and their lifetimes, which would smooth peaks and dips, are left out.", "A reflectance is a flat surface's at normal incidence, and the colour is that of its mirror reflection in daylight. They and ε are means over polarisations. The film is free-standing and has that mean ε, and the sunlight is AM1.5G. The sphere is far smaller than the wavelength, and a value for a range is a mean over photon energy.", "r²SCAN+rVV10 misplaces the f levels of La, so the transitions from or to them are unreliable.", "The lowest plasmon is taken as the first energy at which ε₁ rises through zero with an ε₂ under 2, or under 5 if that zero is sharp. The strongest peak of energy loss can lie far higher."], "values": {"unscreened_plasma_energy_of_free_electrons_eV": 3.65, "least_unscreened_plasma_energy_over_polarisations_eV": 3.54, "polarisation_of_plasmon_and_onset": "none, as they are those of the mean ε", "lowest_plasmon_eV": 1.38, "interband_onset_eV": null, "width_of_clear_window_above_plasmon_eV": 0.0, "reflectance_percent": {"450 nm": 26, "550 nm": 27, "633 nm": 32, "650 nm": 32}, "permittivity_at_633_nm": {"ε1": 1.8, "ε2": 7.0}, "interband_ε2": {"0.5 eV": 21, "0.75 eV": 5.7, "1 eV": 2.8, "1.25 eV": 1.9, "1.5 eV": 4.0, "2 eV": 6.6, "3 eV": 6.0, "5 eV": 7.1}, "colour_CIELAB": {"L*": 60, "a*": 4, "b*": 3, "C*": 5}, "sunlight_absorbed_by_an_opaque_piece_percent": 57, "daylight_through_a_10_nm_film_percent": 56, "width_of_hyperbolic_range_eV": 0.0, "absorption_of_a_small_sphere_in_water_um2_per_um3": {"400 to 700 nm": 21, "700 to 1350 nm": 18}, "mean_interband_ε2_from_800_to_2500_nm": 5.1}, "structure": {"cell": {"a": 7.558, "b": 13.096, "c": 7.561, "beta": 109.51}, "sites": [["La", "4i", 0.2548, 0, 0.7469], ["La", "8j", 0.2456, 0.3307, 0.7448], ["Sn", "2a", 0, 0, 0], ["Se", "2d", 0, 0.5, 0.5], ["Se", "4g", 0, 0.3327, 0], ["Se", "4h", 0, 0.1637, 0.5]], "relaxed_in": "r²SCAN+rVV10", "starting_structure": "a calculated one from the Alexandria database"}, "ground_state": {"method": "r²SCAN+rVV10", "program": "dft", "energy_above_hull_meV_per_atom": 2, "magnetic_order": "none"}, "notes_on_the_results": {"notes": ["The free electrons' plasma energy is 3.65 eV (3.8 at 49° from c, 3.6 along b and 3.5 at 30° from a). With the transitions between bands, the lowest plasmon lies at 1.38 eV, where the mean ε₁ rises through zero and ε₂, with the free electrons' part, is 2.8. With such a loss a zero counts only if its width is under a fifth of its energy, and this one's width is 0.21 eV, which depends on the assumed damping.", "Up to 8 eV, the mean ε₂ of the transitions between bands has local peaks of 7.2 at 1.8 eV and 9.3 at 5.2 eV. It is already over 1 at 0.3 eV, the lowest energy that is looked at, so no onset is given. It is over 1 at the plasmon, so no clear window, in which it would stay under 1, opens there.", "At 633 nm, depending on the polarisation, the reflectance runs from 29 to 33%, a contrast of 4 points.", "Between 0.5 and 5 eV, a small sphere of it in water absorbs with its most prominent peak at 1.27 eV, where its cross-section for each volume is 54 μm² per μm³ and ε is −3.2 + 2.3i for the polarisation that absorbs most. The sphere's plasmon needs ε₁ near −3.5 and a small ε₂."]}, "run_times": {"this_property": ["r²SCAN+rVV10 single point with independent-particle optics (12 atoms, 192 k-points, 48-point k-mesh for the optics, 250 bands, k·p interpolation between the k-points): 85 s on 16 vCPUs (AMD EPYC)."]}}